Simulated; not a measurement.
{"formula": "NpAs", "space_group": "Fm-3m", "property": "Mössbauer parameters", "of": {"nucleus": "237Np"}, "method": {"name": "r²SCAN", "program": "dft", "known_error": "In our tests its isomer shifts missed 6 measured ones by 6 mm/s on average, of a range of 92."}, "notes": ["The parameters are for atoms at rest. They are calculated with harder PAW data than usual. Velocities are for the γ ray of 59.54 keV. The coupling is eQVzz, for the ground level's tabulated quadrupole moment Q of +3886 mb (Stone, IAEA, INDC(NDS)-0833, 2021).", "The isomer shift is against NpAl₂, from the density at the nucleus by a straight line that is fitted to the measured shifts of 6 sites. So few sites, of which only one is in a metal, make the known error itself unsure. The one of Np(VI) was missed by 16 mm/s when it was left out of the fit. We haven't compared this nucleus's calculated couplings with measured ones.", "Spin–orbit coupling is left out, which can move the gradients at and beside Np. In our tests it moved some heavy elements' by next to nothing, and Bi's in Bi₂Se₃ by over half.", "The gradients are those of the magnetic state, whose order, uneven filling of the orbitals or slight distortion can give a site a gradient or an asymmetry that the structure's symmetry forbids.", "The remaining notes are on the crystal's structure and ground state.", "A partly filled 5f shell has several states in r²SCAN, and a calculation can end in one that is up to 0.1 eV per atom above the lowest, with another gap and another ranking of the magnetic orders. In our tests, r²SCAN's volumes for metals with moments on uranium, plutonium or americium ran from 6% too small to 15% too large.", "The ground state's moments on neptunium are the spins alone, without the orbital moments that spin–orbit coupling brings. The real moments on neptunium, and their order, may be quite different, and in many such metals they vanish.", "DFT can miss strong correlation in the 5f bands of neptunium, so the real states at the Fermi level may be quite different.", "r²SCAN can give a metal moments that are too large, or that the real one lacks, and can choose the wrong order."], "caution": "The crystal's structure or ground state is in some doubt; see the notes after the results.", "values": {"sites": {"Np": {"isomer_shift_mm_per_s": 17, "quadrupole_coupling_mm_per_s": null}}}, "structure": {"cell": {"a": 5.942}, "sites": [["Np", "4a", 0, 0, 0], ["As", "4b", 0.5, 0.5, 0.5]], "relaxed_in": "r²SCAN", "starting_structure": "a measured one from the Crystallography Open Database"}, "ground_state": {"method": "r²SCAN", "program": "dft", "energy_above_hull_meV_per_atom": 0, "magnetic_order": "ferromagnetic", "kind_of_order_is_decided_in_this_method": false}, "notes_on_the_results": {"notes": ["At Np the calculation gives a quadrupole coupling eQVzz of −4.04 mm/s, from Vzz = −2.06 along ⟨100⟩ (towards a neighbouring As) and η = 0, with Vzz in 10²¹ V/m².", "No quadrupole coupling is given as a value, since the f shell may be partly filled, and this calculation can't be relied on for which of its orbitals are filled.", "No hyperfine field is given, since at Np it usually comes mostly from the 5f electrons' orbital moment, which needs spin–orbit coupling.", "The structure's symmetry would allow no gradient at Np, but the calculated crystal lies slightly off that symmetry, by too little to be shown.", "The remaining notes are on the crystal's structure and ground state.", "Its volume ends 6% larger than in the measured structure from which it began, which is beyond the usual error.", "A distortion to a lower symmetry strains the crystal by up to 0.7%, which is averaged out in the structure that is given.", "Spin–orbit coupling takes the ground state's density of states at the Fermi level from 0.24 to 0.29 per eV per atom."]}, "run_times": {"this_property": ["r²SCAN single point with electric field gradients, 2 runs (8 atoms, spin-polarised, 800 eV cutoff): 2.0 min (972 k-points) and 2.8 min (2,025 k-points) on 16 vCPUs (AMD EPYC)."]}}